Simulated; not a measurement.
{"formula": "Y2Pt4InGa3", "space_group": "P-4m2", "property": "relaxed structure and formation energy", "method": {"name": "r²SCAN", "program": "our DFT code", "known_error": "On alloys and other crystals with few anions or none in our tests, it missed measured formation enthalpies by 0.05 eV per atom and volumes by 1.5% on average. Its competing phases and elements may have used any of our builds. Put on one zero, their energies agreed within 0.13 meV per atom in nine of ten, but about one magnetic run in fifty ended in another state."}, "notes": ["A learned potential took the relaxation's first steps, and DFT finished it. No distortion of lower symmetry was looked for, except any that an order of spins or orbitals brings, so the crystal may be unstable against one.", "The values with spin–orbit coupling rest on a further run, with no atom moved. All the others leave it out. In our tests on six compounds, our DFT code and VASP differed by 0.01 eV per atom on average in the coupling's effect on the formation energy.", "The hull is built from a list of measured and predicted phases of these elements, in the same method. Most of those were relaxed by a learned potential and then loosely by DFT, which in a few left the potential's cell as it was.", "In our tests the cohesive energies of 22 transition metals missed by 0.4 eV per atom on average, and a compound carries its elements' errors in proportion.", "The states at the Fermi level are averaged over about 0.1 eV.", "A label such as Pt1 counts that element's sites, in the structure's order.", "The formation energy is relative to hcp Y (ferromagnetic in r²SCAN, unlike the real metal; the moments lower that metal by about 40 meV per Y atom), fcc Pt, tetragonal In and α-Ga.", "Our list of phases has no other structure of this formula, so none was compared."], "values": {"formation_energy_eV_per_atom": -0.995, "energy_above_hull_meV_per_atom": 54, "cohesive_energy_eV_per_atom": 5.18, "band_gap_eV": 0.0, "states_at_fermi_level_per_eV_per_atom": 0.49, "unenhanced_sommerfeld_coefficient_mJ_per_K2_per_mol_of_atoms": 1.14, "density_g_per_cm3": 11.23, "volume_Å3_per_atom": 18.95, "magnetic_order": "none", "formation_energy_with_spin_orbit_eV_per_atom": -0.98, "band_gap_with_spin_orbit_eV": 0.0, "states_at_fermi_level_with_spin_orbit_per_eV_per_atom": 0.47, "dimensions_of_bonding": 3, "is_polar": false, "nearest_neighbours_Å": {"Pt–Ga": 2.43, "Pt–In": 2.7, "Y–Pt": 3.11}, "neighbours": {"Y": "8 Pt (4 at 3.11 and 4 at 3.44 Å), 6 Ga (4 at 3.18 and 2 at 3.53 Å) and 2 In at 3.53 Å", "Pt1 and Pt2": "4 Ga at 2.51 Å, 4 Pt at 2.90 Å and 4 Y at 3.44 Å [distorted cuboctahedron]", "Pt3": "3 Ga (1 at 2.43 and 2 at 2.70 Å), 2 In at 2.70 Å and 4 Y at 3.11 Å", "In": "4 Pt at 2.70 Å, 4 Ga at 2.90 Å and 4 Y at 3.53 Å [distorted cuboctahedron]", "Ga1": "4 Pt at 2.70 Å, 4 In at 2.90 Å and 4 Y at 3.53 Å [distorted cuboctahedron]", "Ga2": "5 Pt (1 at 2.43 and 4 at 2.51 Å) and 4 Y at 3.18 Å"}, "lowest_mixture_of_other_formulas": [{"formula": "Y4Pt7Ga6", "space_group": "Im-3m", "share_of_atoms": 0.85, "formation_energy_eV_per_atom": -1.127, "structure_is_from": "our own calculations"}, {"formula": "PtIn2", "space_group": "Fm-3m", "share_of_atoms": 0.15, "formation_energy_eV_per_atom": -0.608, "structure_is_from": "the Materials Project"}], "energy_above_that_mixture_meV_per_atom": 54}, "structure": {"cell": {"a": 4.1, "c": 11.276}, "sites": [["Y", "2g", 0, 0.5, 0.2449], ["Pt", "1a", 0, 0, 0], ["Pt", "1b", 0.5, 0.5, 0], ["Pt", "2g", 0, 0.5, 0.6552], ["In", "1c", 0.5, 0.5, 0.5], ["Ga", "1d", 0, 0, 0.5], ["Ga", "2g", 0, 0.5, 0.8708]], "relaxed_in": "r²SCAN", "before_relaxation": {"source": "a calculated one from the Alexandria database", "space_group": "P-4m2", "cell": {"a": 4.099, "c": 11.539}, "sites": [["Y", "2g", 0, 0.5, 0.2412], ["Pt", "1a", 0, 0, 0], ["Pt", "1b", 0.5, 0.5, 0], ["Pt", "2g", 0, 0.5, 0.6577], ["In", "1c", 0.5, 0.5, 0.5], ["Ga", "1d", 0, 0, 0.5], ["Ga", "2g", 0, 0.5, 0.8705]]}}, "notes_on_the_results": {"notes": ["No lower state came from starting with parallel or opposed spins."]}, "run_times": {"relaxation_and_ground_state": ["The learned potential PET-MAD, first guess at the structure, which DFT may not use (10 atoms): 10 s on 4 vCPUs (AMD EPYC).", "Our DFT code, r²SCAN single point, 9 runs (10 atoms): from 13 s (243 k-points, light settings) to 38 s (432 k-points) on 4 vCPUs (AMD EPYC), summing to 3.5 min.", "Our DFT code, r²SCAN single point, 4 runs (20 atoms, spin-polarised, light settings): from 20 s (98 k-points) to 32 s (108 k-points) on 16 vCPUs (AMD EPYC), summing to 1.7 min.", "Our DFT code, r²SCAN relaxation (10 atoms, 196 k-points, 6 steps): 29 s on 4 vCPUs (AMD EPYC).", "Our DFT code, r²SCAN relaxation (10 atoms, 432 k-points, 5 steps): 18 s on 16 vCPUs (AMD EPYC).", "Our DFT code, r²SCAN single point with band energies (10 atoms, 256 k-points, bands at 115 k-points): 13 s on 16 vCPUs (AMD EPYC).", "Our DFT code, r²SCAN single point with density of states (10 atoms, 147 k-points, 1,176-point k-mesh for the density of states): 52 s on 4 vCPUs (AMD EPYC).", "Our DFT code, r²SCAN+SOC single point with density of states (10 atoms, 147 k-points, 1,176-point k-mesh for the density of states): 39 s on 16 vCPUs (AMD EPYC).", "Together these used 66 vCPU-minutes."]}}